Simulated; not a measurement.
{"formula": "K2In3GaI6", "space_group": "C2/m", "property": "electric field gradients and quadrupole couplings", "method": {"name": "r²SCAN+rVV10", "program": "dft", "known_error": "In our tests on 74 crystals, 83 quadrupole couplings of various elements lay typically 10% from the measured ones, and within 25% four times in five, though small ones can be far off."}, "notes": ["The gradients are for atoms at rest. Vzz is the tensor's principal value of largest size. A coupling is the size of eQVzz/h, for the isotope's tabulated quadrupole moment Q (Stone, IAEA, INDC(NDS)-0833, 2021). A site's number counts its element's sites in the structure's order.", "Spin–orbit coupling is left out, which can move the gradients at and beside In and I. In our tests it moved some heavy elements' by next to nothing, and Bi's in Bi₂Se₃ by over half.", "The remaining notes are on the crystal's structure and ground state.", "The gap of a halide in r²SCAN+rVV10 is typically 25 to 35% too narrow, by our tests."], "caution": "Some of these results are doubtful; see the notes after them.", "structure": {"cell": {"a": 21.244, "b": 4.847, "c": 9.769, "beta": 103.66}, "sites": [["K", "4i", 0.336, 0, 0.1657], ["In", "2a", 0, 0, 0], ["In", "4i", 0.3308, 0, 0.6594], ["Ga", "2c", 0, 0, 0.5], ["I", "4i", 0.1587, 0, 0.5823], ["I", "4i", 0.167, 0, 0.0874], ["I", "4i", 0.4964, 0, 0.7373]], "relaxed_in": "r²SCAN+rVV10", "starting_structure": "a calculated one from the Alexandria database"}, "values": {"sites": {"K": {"Vzz_1e21_V_per_m2": 0.195, "asymmetry": 0.79, "isotope": "39K", "quadrupole_coupling_size_MHz": 0.284, "highest_NQR_line_MHz": 0.156}, "In1": {"Vzz_1e21_V_per_m2": -0.6, "asymmetry": 0.83, "isotope": "115In", "quadrupole_coupling_size_MHz": 11.3, "highest_NQR_line_MHz": 1.77}, "In2": {"Vzz_1e21_V_per_m2": 0.48, "asymmetry": 0.65, "isotope": "115In", "quadrupole_coupling_size_MHz": 8.97, "highest_NQR_line_MHz": 1.44}, "Ga": {"Vzz_1e21_V_per_m2": -1.11, "asymmetry": 0.22, "isotope": "69Ga", "quadrupole_coupling_size_MHz": 4.59, "highest_NQR_line_MHz": 2.32}, "I1": {"Vzz_1e21_V_per_m2": 5.96, "asymmetry": 0.17, "Vzz_axis": "along its bonds to Ga and In", "isotope": "127I", "quadrupole_coupling_size_MHz": 99.1, "highest_NQR_line_MHz": 29.5}, "I2": {"Vzz_1e21_V_per_m2": -0.94, "asymmetry": 0.34, "Vzz_axis": "along b", "isotope": "127I", "quadrupole_coupling_size_MHz": 15.6, "highest_NQR_line_MHz": 4.58}, "I3": {"Vzz_1e21_V_per_m2": -5.86, "asymmetry": 0.03, "Vzz_axis": "along its bonds to In and K", "isotope": "127I", "quadrupole_coupling_size_MHz": 97.5, "highest_NQR_line_MHz": 29.3}}}, "ground_state": {"method": "r²SCAN+rVV10", "program": "dft", "energy_above_hull_meV_per_atom": 75, "magnetic_order": "none"}, "notes_on_the_results": {"notes": ["By Löwdin's projections, I1's p orbital along the axis of Vzz holds 1.73 electrons, and the two across it 1.82 each on average; I2's p orbital along the axis of Vzz holds 1.83 electrons, and the two across it 1.82 each on average; I3's p orbital along the axis of Vzz holds 1.81 electrons, and the two across it 1.74 each on average. These counts move charge from anions to cations, so they compare only between sites with like neighbours, and to about 0.03 electron. In our tests an imbalance of under 0.2 electron followed the gradient poorly.", "Where the asymmetry is near 1, Vzz's sign and axis say little."]}, "run_times": {"this_property": ["r²SCAN+rVV10 single point with electric field gradients (12 atoms, 96 k-points): 24 s on 16 vCPUs (Intel Xeon).", "r²SCAN+rVV10 single point (12 atoms, 96 k-points): 27 s on 16 vCPUs (Intel Xeon).", "Together these used 14 vCPU-minutes."]}}